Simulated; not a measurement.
{"formula": "RbSbS2", "space_group": "P-1", "property": "band gap", "method": {"name": "HSE06, without phonons or spin–orbit coupling, but for the values that name the coupling", "program": "dft", "known_error": "In our tests on 150 semiconductors to which it gave 1 to 4 eV, HSE06 missed the measured gap by 0.3 eV on average, and was up to about 1 eV too narrow in ionic ones."}, "notes": ["HSE06's band edges were sought on its k-mesh, at points where the ground state's bands lie at or near their edges, and where its own levels pointed to a narrower gap. So a place that symmetry doesn't fix is usually taken from those bands, and is only rough.", "The change that spin–orbit coupling makes to the gap is from HSE06 made self-consistent with it.", "Coordinates of k are in the reciprocal axes of the conventional cell.", "The remaining notes are on the crystal's structure and ground state.", "A measured crystal that otherwise matches it is reported with a distortion to a lower symmetry, which the calculated one lacks."], "caution": "The crystal's structure or ground state is in some doubt; see the notes after the results.", "values": {"band_gap_eV": 2.69, "gap_type": "indirect, but nearly direct", "valence_top_at": "zone-boundary point k = (0.5, 0, 0)", "conduction_bottom_at": "near k = (0.14, −0.48, 0.26)", "least_direct_gap_eV": 2.71, "least_direct_gap_at": "zone-boundary point k = (0.5, 0, 0)", "band_gap_with_spin_orbit_eV": 2.67, "least_direct_gap_with_spin_orbit_eV": 2.69}, "structure": {"cell": {"a": 6.45, "b": 6.467, "c": 12.095, "alpha": 101.11, "beta": 99.47, "gamma": 103.97}, "sites": [["Rb", "2i", 0.1702, 0.4361, 0.3466], ["Rb", "2i", 0.2118, 0.8907, 0.0778], ["Sb", "2i", 0.2843, 0.9877, 0.5868], ["Sb", "2i", 0.3051, 0.4161, 0.8463], ["S", "2i", 0.2611, 0.0235, 0.8179], ["S", "2i", 0.2915, 0.3754, 0.6239], ["S", "2i", 0.3056, 0.4226, 0.0922], ["S", "2i", 0.3285, 0.983, 0.3665]], "relaxed_in": "r²SCAN+rVV10", "starting_structure": "a calculated one from the Materials Project"}, "ground_state": {"method": "r²SCAN+rVV10", "program": "dft", "energy_above_hull_meV_per_atom": 0, "band_gap_eV": 2.14, "band_gap_with_spin_orbit_eV": 2.13, "magnetic_order": "none"}, "notes_on_the_results": {"notes": ["The remaining notes are on the crystal's structure and ground state.", "Only estimates put some other structures of this formula higher, so one may still be lower. They rest partly on a stored DFT result in the DFT code's r²SCAN, shifted by a fit to the scale of the DFT code's r²SCAN+rVV10, and partly on a structure that a learned potential relaxed, and DFT didn't."]}, "run_times": {"this_property": ["HSE06 single point with band energies (16 atoms, 24 k-points, bands at 7 k-points): 30 s on 32 vCPUs (AMD EPYC).", "HSE06 single point with band energies (16 atoms, 12 k-points, bands at 1 k-point): 21 s on 16 vCPUs (AMD EPYC).", "HSE06+SOC single point with band energies (16 atoms, 12 k-points, bands at 1 k-point): 78 s on 32 vCPUs (AMD EPYC).", "Together these used 63 vCPU-minutes."]}}